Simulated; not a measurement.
{"material": "amorphous SiO₂/largely crystalline HfO₂ with an oxide layer of 50% Rb and 50% Tb", "family": "dipole layers between amorphous silica and largely crystalline hafnia", "design": {"dopant": "Rb", "codopant": "Tb", "share": 50}, "added_cations_1e14_per_cm2": {"Rb": 3.63, "Tb": 3.63}, "method": "Learned potentials made this structure. NEP89 quenched the two films, and PET-MAD relaxed them, and then, with every mass set to 25 u, melted the middle of the stack at 5000 K, held it at 3200 K for 4.5 ps, cooled it to 1400 K in 9 ps and then to 100 K, and relaxed it. r²SCAN in our DFT code at 500 eV (PAW, Γ point, dipole correction) then relaxed it for up to 12 steps, towards 0.12 eV/Å. Atoms tagged 0 stayed where the potentials put them, and those tagged 2 moved as one body. The undoped stacks' and crystalline oxides' values were calculated beforehand in our DFT code, with the same PAW files. A threshold shift is the vacuum step of a blank, which is the same stack with a layer of HfO₂, less this stack's. The learned potential is poor for open 4f shells, so it melted Y in place of Tb, and only the DFT relaxation tells the two apart. There Tb is trivalent, with its 4f electrons held in the core, so their levels are left out of the gap.", "check_against_measurements": "This method missed its check: for six elements, differences between mean shifts were 0.32 V off, where 0.25 was allowed and predicting no change gives 0.44. That supports a large change's direction, and not its size. The other quantities are unchecked. No measured shift was compared for Rb. No measured shift was compared for Tb.", "limits": "There is no silicon channel, gate metal or fixed charge, and the layer was put at the interface by hand. The potentials have no explicit long-range electrostatics. PET-MAD's energies favour large dipoles more than r²SCAN's do, so it probably exaggerates differences between layers. The slab's free faces can set its gap. The melt's height is fixed by an assumed volume for each oxide, which the added thickness mostly repeats.", "note": "This is one small glass. Its step scatters from glass to glass by 0.6 to 1.2 V, depending on the layer, so only the mean of many is a prediction. A state's shares are as our DFT code divides it among the atoms, and another division would give other shares.", "caution": "Some of these results are doubtful; see the notes after them.", "zero_of_the_shifts": "The blank only adds HfO₂ to HfO₂, which should shift nothing, yet its vacuum step lies 0.26 ± 0.05 V from that of the stack with no layer, for an unknown cause. So the zero of these shifts is unsure by about that much, and those from the blank were mostly more negative than the measured ones.", "threshold_shift_of_all_cells_V": {"mean": -1.155, "standard_error": 0.095, "cells": 125, "mean_from_the_stack_with_no_layer": -0.887}, "r2SCAN": {"vacuum_step_hafnia_less_silica_eV": -2.289, "slab_gap_eV": 2.064, "highest_filled_state_shares": {"O": 0.91, "Si": 0.05, "Hf": 0.0, "Tb": 0.0, "Rb": 0.04}, "lowest_empty_state_shares": {"O": 0.4, "Si": 0.0, "Hf": 0.6, "Tb": 0.0, "Rb": 0.0}, "threshold_shift_V": 0.428, "largest_force_left_eV_per_angstrom": 0.097, "dopants": {"Rb": {"effective_coordination_number": 6.8, "oxygen_bond_angstrom": 2.952, "share_of_its_oxygens_on_Si": 0.81, "share_of_its_oxygens_on_Hf": 0.24}, "Tb": {"effective_coordination_number": 4.72, "oxygen_bond_angstrom": 2.248, "share_of_its_oxygens_on_Si": 0.6, "share_of_its_oxygens_on_Hf": 0.4}}, "Si_O_Si_bridges": 42, "oxygens_on_one_Si": 12, "O_O_bonds": 0}, "structure_from_the_learned_potentials": {"cell_angstrom": [10.5, 10.5, 29.0], "elements": "O O O O Si O Si O O O O O Si O O Si Si Si O Si Si O O O Si O Si O O Si O O O Si O O O O O Si Si O O Si O O O O O Si Si O O O O O O Si Si O Si O O O Si Si O O Si O O Si O Hf Hf O O O O O O O O O O O O Hf O O Hf Hf O O O Hf Hf O O Hf O Hf Hf O Hf Hf Hf Hf O O Hf O Hf O O O O O O O O O O Hf O O O O Hf Hf Hf Hf O O O O Hf O Hf O O Hf O O O Tb Rb Rb Tb O O Rb Tb O Tb O O O O Rb", "tags": "0100111100100001010001101111000100100000111011001000101111110001101011012121122222111221122212221112111211211122221211112111212221121222222121111111111111111111", "positions_angstrom": [[7.958, 3.794, 7.597], [6.323, 8.709, 10.101], [5.118, 6.359, 5.297], [9.864, 5.05, 6.046], [1.898, 8.152, 9.81], [0.853, 3.221, 9.892], [3.297, 5.191, 10.353], [10.466, 0.287, 12.029], [9.252, 0.925, 7.748], [0.346, 1.408, 5.615], [4.826, 5.443, 10.808], [6.62, 9.999, 7.611], [1.799, 3.466, 8.559], [5.679, 4.941, 7.386], [5.818, 0.955, 5.438], [0.176, 9.584, 15.447], [1.825, 1.175, 6.293], [6.824, 8.758, 11.667], [1.164, 7.209, 6.504], [4.845, 2.131, 5.988], [5.746, 4.946, 5.753], [6.311, 3.59, 9.683], [5.285, 3.336, 12.254], [1.703, 10.051, 6.298], [1.43, 3.088, 11.427], [2.292, 6.58, 14.216], [8.187, 6.236, 11.921], [7.378, 4.841, 11.742], [5.318, 7.782, 7.626], [0.31, 5.913, 7.078], [3.46, 8.271, 5.952], [2.408, 4.444, 11.571], [8.858, 8.914, 8.777], [5.643, 9.071, 8.56], [5.875, 9.551, 12.707], [2.117, 8.838, 8.377], [7.311, 4.863, 5.288], [4.976, 3.59, 5.236], [1.847, 2.175, 7.581], [2.095, 8.552, 6.778], [9.471, 7.509, 9.357], [2.071, 1.543, 11.323], [8.507, 0.714, 10.198], [9.296, 1.217, 6.119], [9.65, 0.17, 14.866], [3.212, 4.065, 9.164], [4.357, 10.012, 8.878], [9.771, 6.56, 8.103], [8.535, 6.75, 10.406], [6.4, 3.652, 8.07], [5.002, 7.804, 6.026], [8.697, 2.614, 5.543], [0.369, 7.764, 10.117], [8.28, 0.032, 5.569], [0.42, 0.111, 9.51], [8.206, 1.487, 12.718], [2.716, 6.723, 10.046], [9.35, 10.483, 9.02], [8.836, 0.382, 11.766], [7.572, 2.532, 17.943], [6.719, 10.214, 5.973], [3.318, 1.574, 5.715], [5.481, 2.404, 7.499], [0.524, 3.209, 12.787], [1.178, 0.194, 10.947], [8.514, 4.124, 6.1], [2.156, 9.359, 10.942], [6.064, 8.851, 5.349], [5.97, 4.232, 11.17], [6.956, 7.266, 12.371], [1.253, 4.799, 7.81], [2.479, 7.958, 15.073], [6.263, 2.407, 21.94], [8.57, 9.318, 19.658], [7.728, 2.405, 23.332], [10.021, 5.98, 17.825], [0.018, 2.396, 18.152], [1.01, 5.908, 21.943], [1.01, 9.412, 21.94], [1.013, 2.411, 21.949], [8.986, 9.421, 21.742], [3.774, 7.661, 23.699], [10.214, 0.74, 20.164], [3.97, 8.597, 14.898], [7.735, 0.717, 19.682], [6.58, 4.153, 23.762], [3.737, 9.422, 21.743], [0.8, 0.461, 18.454], [7.507, 5.674, 17.855], [3.772, 4.159, 23.709], [5.15, 7.656, 22.233], [7.732, 5.904, 23.331], [4.951, 5.78, 18.073], [1.335, 7.66, 23.752], [8.988, 2.408, 21.75], [5.144, 0.658, 22.232], [6.34, 4.114, 18.494], [4.818, 9.316, 17.94], [9.406, 6.183, 12.964], [10.394, 0.66, 22.234], [4.982, 0.631, 20.058], [6.131, 7.646, 18.074], [3.708, 9.513, 19.558], [6.585, 7.655, 23.758], [3.619, 5.775, 19.572], [6.359, 0.721, 18.022], [7.732, 9.409, 23.329], [3.817, 2.388, 19.636], [2.59, 3.859, 19.078], [1.854, 6.208, 18.837], [2.482, 5.908, 23.329], [6.26, 9.407, 21.943], [2.481, 2.409, 23.337], [9.02, 4.159, 23.706], [1.056, 10.447, 16.557], [1.328, 0.658, 23.761], [10.026, 8.145, 16.051], [1.338, 4.292, 16.129], [1.845, 9.08, 19.11], [7.648, 4.14, 19.97], [9.019, 0.657, 23.707], [10.042, 7.572, 20.049], [4.954, 4.16, 20.119], [8.826, 5.9, 19.615], [6.577, 0.658, 23.758], [2.692, 0.922, 18.925], [3.77, 0.66, 23.705], [1.332, 4.162, 23.764], [10.397, 7.66, 22.23], [8.924, 2.427, 19.58], [0.723, 7.761, 17.998], [10.396, 4.157, 22.238], [7.292, 9.368, 18.042], [8.987, 5.91, 21.746], [9.024, 7.662, 23.699], [3.74, 5.905, 21.746], [2.481, 9.412, 23.327], [3.737, 2.412, 21.751], [5.144, 4.154, 22.237], [6.69, 7.49, 16.093], [6.261, 5.903, 21.947], [0.911, 4.344, 18.011], [4.578, 7.632, 19.969], [5.032, 2.48, 18.052], [6.151, 0.557, 16.079], [0.619, 5.141, 14.043], [3.328, 1.215, 15.61], [4.804, 5.063, 14.343], [8.631, 6.306, 16.008], [7.448, 7.509, 19.692], [9.947, 9.433, 18.276], [5.0, 1.1, 10.835], [6.005, 9.275, 14.925], [1.387, 9.059, 14.457], [9.393, 2.235, 14.248], [9.224, 4.392, 15.057], [10.178, 4.251, 19.986], [8.324, 9.35, 11.888], [2.15, 7.69, 16.632], [3.933, 7.78, 12.266]]}, "structure_after_r2SCAN": {"cell_angstrom": [10.5, 10.5, 29.0], "elements": "O O O O Si O Si O O O O O Si O O Si Si Si O Si Si O O O Si O Si O O Si O O O Si O O O O O Si Si O O Si O O O O O Si Si O O O O O O Si Si O Si O O O Si Si O O Si O O Si O Hf Hf O O O O O O O O O O O O Hf O O Hf Hf O O O Hf Hf O O Hf O Hf Hf O Hf Hf Hf Hf O O Hf O Hf O O O O O O O O O O Hf O O O O Hf Hf Hf Hf O O O O Hf O Hf O O Hf O O O Tb Rb Rb Tb O O Rb Tb O Tb O O O O Rb", "tags": "0100111100100001010001101111000100100000111011001000101111110001101011012121122222111221122212221112111211211122221211112111212221121222222121111111111111111111", "positions_angstrom": [[7.958, 3.794, 7.597], [6.459, 8.7, 9.989], [5.118, 6.359, 5.297], [9.864, 5.05, 6.046], [1.848, 8.124, 9.788], [0.812, 3.181, 9.848], [3.231, 5.176, 10.356], [10.563, 0.394, 11.938], [9.252, 0.925, 7.748], [0.346, 1.408, 5.615], [4.753, 5.431, 10.808], [6.62, 9.999, 7.611], [1.799, 3.466, 8.559], [5.679, 4.941, 7.386], [5.818, 0.955, 5.438], [0.305, 9.546, 14.828], [1.825, 1.175, 6.293], [6.986, 8.926, 11.512], [1.164, 7.209, 6.504], [4.845, 2.131, 5.988], [5.746, 4.946, 5.753], [6.33, 3.672, 9.692], [5.203, 3.293, 12.22], [1.703, 10.051, 6.298], [1.44, 2.984, 11.339], [2.486, 6.667, 13.5], [8.096, 6.318, 11.901], [7.213, 4.966, 11.839], [5.318, 7.782, 7.626], [0.31, 5.913, 7.078], [3.46, 8.271, 5.952], [2.329, 4.405, 11.552], [8.858, 8.914, 8.777], [5.643, 9.071, 8.56], [6.034, 9.87, 12.382], [2.117, 8.838, 8.377], [7.311, 4.863, 5.288], [4.976, 3.59, 5.236], [1.847, 2.175, 7.581], [2.095, 8.552, 6.778], [9.449, 7.504, 9.348], [2.196, 1.506, 11.179], [8.538, 0.763, 10.16], [9.296, 1.217, 6.119], [9.558, -0.04, 14.476], [3.203, 4.026, 9.188], [4.357, 10.012, 8.878], [9.771, 6.56, 8.103], [8.506, 6.714, 10.38], [6.4, 3.652, 8.07], [5.002, 7.804, 6.026], [8.697, 2.614, 5.543], [0.328, 7.752, 10.137], [8.28, 0.032, 5.569], [0.443, 0.08, 9.446], [8.304, 1.62, 12.624], [2.628, 6.664, 9.991], [9.363, 10.478, 9.004], [8.933, 0.479, 11.725], [7.924, 2.527, 17.177], [6.719, 10.214, 5.973], [3.318, 1.574, 5.715], [5.481, 2.404, 7.499], [0.569, 3.046, 12.695], [1.241, 0.173, 10.852], [8.514, 4.124, 6.1], [2.149, 9.318, 10.902], [6.064, 8.851, 5.349], [5.894, 4.252, 11.188], [6.99, 7.479, 12.336], [1.253, 4.799, 7.81], [2.628, 8.04, 14.355], [6.575, 2.373, 21.183], [8.886, 9.311, 18.912], [8.039, 2.371, 22.576], [10.316, 5.936, 17.142], [0.315, 2.387, 17.354], [1.322, 5.874, 21.186], [1.322, 9.378, 21.183], [1.324, 2.377, 21.193], [9.297, 9.387, 20.985], [4.086, 7.627, 22.942], [10.556, 0.745, 19.401], [4.069, 8.769, 14.219], [8.066, 0.713, 18.948], [6.892, 4.119, 23.005], [4.049, 9.388, 20.986], [1.137, 0.45, 17.674], [7.77, 5.71, 17.23], [4.084, 4.125, 22.953], [5.462, 7.622, 21.476], [8.044, 5.87, 22.575], [5.213, 5.707, 17.331], [1.647, 7.626, 22.995], [9.3, 2.374, 20.994], [5.456, 0.624, 21.475], [6.666, 4.086, 17.774], [5.112, 9.276, 17.164], [9.289, 6.247, 12.98], [10.706, 0.626, 21.478], [5.306, 0.598, 19.301], [6.419, 7.58, 17.46], [4.01, 9.499, 18.777], [6.897, 7.621, 23.001], [3.908, 5.718, 18.832], [6.652, 0.724, 17.346], [8.044, 9.375, 22.572], [4.12, 2.366, 18.881], [2.868, 3.829, 18.395], [2.159, 6.17, 18.107], [2.794, 5.874, 22.572], [6.571, 9.373, 21.186], [2.793, 2.375, 22.58], [9.332, 4.125, 22.949], [1.274, 10.546, 15.752], [1.64, 0.624, 23.004], [10.323, 8.058, 15.466], [1.882, 4.349, 15.479], [2.149, 9.077, 18.345], [7.969, 4.088, 19.246], [9.331, 0.623, 22.95], [10.367, 7.551, 19.311], [5.273, 4.129, 19.383], [9.132, 5.874, 18.886], [6.889, 0.624, 23.001], [3.012, 0.888, 18.209], [4.082, 0.626, 22.949], [1.643, 4.128, 23.007], [10.709, 7.626, 21.473], [9.265, 2.407, 18.82], [1.001, 7.716, 17.303], [10.708, 4.123, 21.481], [7.566, 9.326, 17.348], [9.299, 5.876, 20.989], [9.336, 7.628, 22.942], [4.051, 5.871, 20.989], [2.793, 9.378, 22.57], [4.049, 2.378, 20.994], [5.456, 4.12, 21.48], [6.835, 7.402, 15.484], [6.573, 5.869, 21.19], [1.21, 4.334, 17.282], [4.9, 7.595, 19.205], [5.361, 2.48, 17.345], [6.493, 0.677, 15.437], [0.9, 5.099, 13.619], [3.684, 1.271, 13.918], [4.694, 5.168, 14.436], [8.85, 6.354, 15.28], [7.781, 7.501, 19.041], [10.262, 9.442, 17.542], [5.255, 1.248, 10.436], [6.152, 9.282, 14.511], [1.455, 9.06, 13.762], [9.454, 2.185, 14.285], [9.625, 4.332, 14.865], [10.498, 4.206, 19.261], [8.509, 9.401, 11.796], [2.407, 7.699, 15.923], [4.27, 7.952, 11.683]]}, "notes_on_the_results": {"known_limit": "Where our DFT code holds a lanthanide's 4f shell in the core, it uses pslibrary's PAW files with an added f projector. That projector was set by agreement with VASP, so a repeat in VASP isn't wholly independent. "}, "run_times": ["melt and quench of 2 cells with the learned potential PET-MAD, 64 runs (160 atoms): 2,003 to 4,885 s each on 4 vCPUs (AMD EPYC, Intel Xeon).", "r²SCAN relaxation in our DFT code, 125 runs (160 atoms): 117 to 984 s each on 16 vCPUs (AMD EPYC, Intel Xeon).", "HSE06 single point in our DFT code, 4 runs (160 atoms): 508 to 634 s each on 16 vCPUs (AMD EPYC)."]}